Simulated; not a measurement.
{"formula": "Ba2VF6", "space_group": "P2_1/c", "property": "relaxed structure and formation energy", "method": {"name": "r²SCAN+U (U = 1 eV on V)", "program": "dft", "known_error": "On oxides and halides with a U in our tests, it missed measured formation enthalpies by 0.03 eV per atom and volumes by 1% on average. Its competing phases and elements may have used any of our builds. Put on one zero, their energies agreed within 0.13 meV per atom in nine of ten, but about one magnetic run in fifty ended in another state."}, "notes": ["A learned potential took the relaxation's first steps, and DFT finished it. No distortion of lower symmetry was looked for, except any that an order of spins or orbitals brings, so the crystal may be unstable against one.", "The hull is built from a list of measured and predicted phases of these elements, in the same method. Most of those were relaxed by a learned potential and then loosely by DFT, which in a few left the potential's cell as it was.", "The energies of the metals with a U, and of O₂, F₂ and Cl₂, each have a shift that is fitted to measured formation enthalpies.", "In our tests on fluorides of Cr and Co, the method favoured the metal's higher valence by about 0.2 eV per metal atom, which bears on the energy above the hull.", "A label such as F1 counts that element's sites, in the structure's order.", "The formation energy is relative to bcc Ba, V's fitted energy and F₂'s fitted energy.", "Our list of phases has no other structure of this formula, so none was compared.", "In our tests on five chlorides and bromides, the gap in r²SCAN with a U was up to 1.5 eV too narrow. We have tested no fluoride, whose gap may be several eV too narrow.", "r²SCAN+U can choose the wrong magnetic order, or give one to a crystal that really has none."], "caution": "Some of these results are doubtful; see the notes after them.", "values": {"formation_energy_eV_per_atom": -3.766, "energy_above_hull_meV_per_atom": 37, "band_gap_eV": 2.99, "gap_is_direct": true, "least_direct_gap_eV": 2.99, "density_g_per_cm3": 4.74, "volume_Å3_per_atom": 17.11, "magnetic_order": "ferromagnetic", "kind_of_order_is_decided_in_this_method": false, "net_moment_μB_per_formula_unit": 3.0, "dimensions_of_bonding": 3, "is_polar": false, "nearest_neighbours_Å": {"V–F": 2.06, "Ba–F": 2.64}, "neighbours": {"Ba": "9 F at 2.64 to 3.10 Å", "V": "6 F (4 at 2.06 and 2 at 2.10 Å) [VF₆ octahedron, angles 84 to 96°]", "F1": "1 V at 2.06 Å and 3 Ba (1 at 2.66, 1 at 2.67 and 1 at 3.10 Å)", "F2": "1 V at 2.10 Å and 3 Ba (1 at 2.71, 1 at 2.79 and 1 at 2.81 Å)", "F3": "1 V at 2.06 Å and 3 Ba (1 at 2.64, 1 at 2.71 and 1 at 2.72 Å)"}, "shortest_distances_of_other_pairs_Å": {"Ba–V": 3.42}, "lowest_mixture_of_other_formulas": [{"formula": "BaVF4", "space_group": "Cmc2_1", "share_of_atoms": 0.667, "formation_energy_eV_per_atom": -3.607, "structure_is_by_analogy": true}, {"formula": "BaF2", "space_group": "Fm-3m", "share_of_atoms": 0.333, "formation_energy_eV_per_atom": -4.197, "structure_is_from": "the Materials Project"}], "energy_above_that_mixture_meV_per_atom": 37}, "structure": {"cell": {"a": 5.43, "b": 7.008, "c": 9.361, "beta": 120.17}, "sites": [["Ba", "4e", 0.2866, 0.0984, 0.7338], ["V", "2a", 0, 0, 0], ["F", "4e", 0.1573, 0.0388, 0.249], ["F", "4e", 0.1889, 0.7289, 0.0596], ["F", "4e", 0.36, 0.1458, 0.0408]], "relaxed_in": "r²SCAN+U (U = 1 eV on V)", "before_relaxation": {"source": "a calculated one from the Alexandria database", "space_group": "P2_1/c", "cell": {"a": 5.783, "b": 6.978, "c": 9.725, "beta": 122.05}, "sites": [["Ba", "4e", 0.2797, 0.0988, 0.7407], ["V", "2a", 0, 0, 0], ["F", "4e", 0.1295, 0.0441, 0.2433], ["F", "4e", 0.1946, 0.7256, 0.0626], ["F", "4e", 0.3535, 0.1467, 0.0468]]}}, "notes_on_the_results": {"notes": ["Another state ties with parallel spins, which are shown by convention.", "The lowest orders that were compared lie within 1 meV per magnetic atom of each other, so in this method the crystal would order only below about 10 K, if at all, unless other pairs of spins couple more strongly.", "Through its 9 F, Ba shares faces with 2 Ba and 2 V, edges with 2 Ba and 1 V, and corners with 8 Ba and 1 V. Through its 6 F, V shares faces with 4 Ba, edges with 2 Ba, and corners with 2 Ba.", "The relaxed crystal is itself among the listed phases, one from Alexandria.", "The magnetic order is undecided, since the lowest states are too close to rank with confidence.", "The gap depends on the order: in r²SCAN+U and on the same k-points, another state, with opposed spins and no net moment, has a gap that is 0.09 eV wider.", "Occupations of the d shells' natural orbitals, out of 1 for each spin, with U = 1 eV on V: V, majority 0.99 × 3, 0.13, 0.12 and minority 0.11, 0.10, 0.04 × 3.", "The band gap is direct, at Γ. Both edges of the gap belong to the majority spin."]}, "run_times": {"relaxation_and_ground_state": ["The learned potential PET-OMat, first guess at the structure, which DFT may not use (18 atoms): 8 s on 4 vCPUs (Intel Xeon).", "r²SCAN+U single point, 7 runs (18 atoms): from 9 s (36 k-points, light settings) to 3.0 min (126 k-points, spin-polarised) on 4 vCPUs, summing to 5.7 min.", "r²SCAN+U single point, 8 runs (spin-polarised, light settings): from 7 s (18 atoms, 36 k-points) to 18 s (36 atoms, 20 k-points) on 16 vCPUs (AMD EPYC), summing to 93 s.", "r²SCAN+U single point (36 atoms, 72 k-points, spin-polarised): 4 s on one H100 GPU.", "r²SCAN+U relaxation (18 atoms, 36 k-points, spin-polarised, 6 steps): 32 s on 4 vCPUs (AMD EPYC 9R45).", "r²SCAN+U single point with band energies, 2 runs (18 atoms, 144 k-points, spin-polarised): 27 s (bands at 5 k-points) and 1.9 min (bands at 90 k-points) on 4 vCPUs.", "Together these used 59 vCPU-minutes and 4 s of an H100."]}}